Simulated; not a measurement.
{"formula": "SnSb", "space_group": "I4mm", "property": "relaxed structure and formation energy", "method": {"name": "r²SCAN+rVV10", "program": "dft"}, "notes": ["A learned potential took the relaxation's first steps, and DFT finished it. No distortion of lower symmetry was looked for, except any that an order of spins or orbitals brings, so the crystal may be unstable against one.", "The values with spin–orbit coupling rest on a further run, with no atom moved. All the others leave it out.", "The hull is built from a list of measured and predicted phases of these elements, in the same method. Most of those were relaxed by a learned potential and then loosely by DFT, which in a few left the potential's cell as it was.", "The states at the Fermi level are averaged over about 0.1 eV.", "The formation energy is relative to grey Sn and rhombohedral Sb."], "structure": {"cell": {"a": 4.216, "c": 6.707}, "sites": [["Sn", "2a", 0, 0, 0], ["Sb", "2a", 0, 0, 0.4291]], "relaxed_in": "r²SCAN+rVV10", "before_relaxation": {"source": "a guess, made by putting other elements into another crystal's structure, and relaxing or resizing it with learned potentials", "space_group": "I4mm", "cell": {"a": 4.245, "c": 6.668}, "sites": [["Sn", "2a", 0, 0, 0], ["Sb", "2a", 0, 0, 0.4307]]}}, "values": {"formation_energy_eV_per_atom": -0.012, "energy_above_hull_meV_per_atom": 0, "cohesive_energy_eV_per_atom": 3.14, "band_gap_eV": 0.0, "states_at_fermi_level_per_eV_per_atom": 0.31, "unenhanced_sommerfeld_coefficient_mJ_per_K2_per_mol_of_atoms": 0.73, "density_g_per_cm3": 6.7, "volume_Å3_per_atom": 29.8, "magnetic_order": "none", "formation_energy_with_spin_orbit_eV_per_atom": -0.01, "band_gap_with_spin_orbit_eV": 0.0, "states_at_fermi_level_with_spin_orbit_per_eV_per_atom": 0.31, "dimensions_of_bonding": 3, "is_polar": true, "nearest_neighbours_Å": {"Sn–Sb": 2.88}, "neighbours": {"Sn": "5 Sb (1 at 2.88 and 4 at 3.02 Å) [square pyramid]", "Sb": "5 Sn (1 at 2.88 and 4 at 3.02 Å) [square pyramid]"}, "lowest_mixture_of_other_formulas": [{"formula": "Sn4Sb3", "space_group": "R-3m", "share_of_atoms": 0.778, "formation_energy_eV_per_atom": -0.005, "structure_is_by_analogy": true}, {"formula": "SnSb3", "space_group": "R-3m", "share_of_atoms": 0.222, "formation_energy_eV_per_atom": -0.002, "structure_is_by_analogy": true}], "energy_above_that_mixture_meV_per_atom": -7}, "measured": ["Measured on SnSb (alloy, R-3m): band gap 0 eV (metallic, no gap).", "Measured on SnSb (phase not stated): density 6.94 g/cm³.", "Measured on SnSb (B1, Fm-3m): density 6.94 g/cm³.", "Measured on SnSb (Fm-3m): volume 28.79 Å³/atom (diffraction)."], "notes_on_the_results": {"notes": ["Another structure of this formula, one built by analogy with a form of GeAs, in space group C2/m, lies 2 meV per atom below the crystal, which counts as a tie, and its volume is about 12% larger.", "Another structure of this formula, one from the Materials Project in space group Fm-3m, lies 4 meV per atom above the crystal, which counts as a tie, and its volume is about 5% smaller.", "The relaxed crystal is itself among the listed phases, one built by analogy with a form of SnP.", "No moments survive from a start with parallel spins."], "on_the_method": {"known_error": "On compounds with a large volume per atom in our tests, it missed measured formation enthalpies by 0.06 eV per atom and volumes by 1.7% on average. Its competing phases and elements may have used any of our builds. Put on one zero, their energies agreed within 0.13 meV per atom in nine of ten, but about one magnetic run in fifty ended in another state."}}, "run_times": {"relaxation_and_ground_state": ["The learned potential PET-MAD, first guess at the structure, which DFT may not use (2 atoms): 16 s on 4 vCPUs (AMD EPYC).", "r²SCAN+rVV10 single point, 3 runs (2 atoms): from 5 s (144 k-points, spin-polarised) to 8 s (10×10×10 k-mesh, spin-polarised, light settings) on 4 vCPUs (AMD EPYC), summing to 19 s.", "r²SCAN+rVV10 relaxation (2 atoms, 12×12×12 k-mesh, 5 steps): 11 s on 4 vCPUs (AMD EPYC).", "r²SCAN+rVV10 relaxation (2 atoms, 3,888 k-points, 6 steps): 8 s on 16 vCPUs (AMD EPYC).", "r²SCAN+rVV10 single point with band energies (2 atoms, 800 k-points, bands at 301 k-points): 9 s on 4 vCPUs (AMD EPYC).", "r²SCAN+rVV10 single point with density of states (2 atoms, 14×14×14 k-mesh): 14 s on 4 vCPUs (AMD EPYC).", "r²SCAN+rVV10+SOC single point with density of states (2 atoms, 14×14×14 k-mesh): 10 s on 16 vCPUs (AMD EPYC).", "Together these used 9.4 vCPU-minutes."]}}